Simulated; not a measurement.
{"formula": "CdSe", "space_group": "F-43m", "property": "the elastic constants, and the bulk, shear and Young's moduli", "method": {"name": "small strains, starting from the crystal as relaxed in optB86b-vdW", "program": "VASP 6.6.1", "run_in": "optB86b-vdW", "as_run": ["VASP strained the relaxed crystal, in optB86b-vdW."], "in_general": "The cell is strained slightly along each independent direction, its atoms are relaxed, and the elastic constants are read from the stresses, in the ground state's own method and magnetic order. The moduli are Hill's means for a dense polycrystal at 0 K. They say how a perfect crystal gives at first, and nothing of when it yields or breaks. Our DFT code, VASP or ABINIT gives the forces and stresses, and our own scripts fit the constants to them. Outside our DFT code they also relax the atoms, and they correct VASP's stress for its cutoff."}, "notes": ["VASP strained the relaxed crystal, in optB86b-vdW."], "structure": {"cell": {"a": 6.136}, "sites": [["Cd", "4a", 0, 0, 0], ["Se", "4c", 0.25, 0.25, 0.25]], "relaxed_in": "optB86b-vdW", "starting_structure": "a calculated one from the Materials Project"}, "values": {"bulk_modulus_in_GPa": 49, "shear_modulus_in_GPa": 14, "Young's_modulus_in_GPa": 38}, "notes_on_the_results": {"notes": ["Elastic constants in GPa (atoms relaxed under strains of about 1%): C₁₁ = 59.1, C₁₂ = 43.9, C₄₄ = 20.6.", "A polycrystal, by Hill's mean: bulk modulus 48.9 GPa, shear modulus 13.8 GPa, Young's modulus 37.9 GPa, Poisson's ratio 0.37."]}, "run_times": {"this_calculation": ["The learned potential PET-OMat, finite-difference Hessian to precondition DFT's relaxation, 2 runs (2 atoms): 11 s each on 4 vCPUs (Intel Xeon).", "VASP, optB86b-vdW relaxation in a fixed cell for the elastic constants, 2 runs (2 atoms, 19×19×19 k-mesh): 3.0 min (2 steps) and 3.9 min (3 steps) on 16 vCPUs.", "Together these used 1.9 vCPU-hours."]}}